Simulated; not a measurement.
{"property": "binding of a point defect to a dislocation", "host": "SiC", "host_structure": "4H", "dislocation": "basal 90° Shockley partial", "burgers_vector": "1/3⟨1-100⟩, 1.78 Å long", "line": "⟨11-20⟩", "glide_plane": "(0001)", "core": "Si core", "form": "glide set, with the single-period reconstruction, which in r²SCAN lies 0.08 eV/Å above the lowest form found", "defect": "N in place of Si", "series": ["Substitutes for Si, and its vacancy, at the basal 90° Shockley partial (Si core; single period) in 4H-SiC, by defect", "N in place of Si at the dislocations of 4H-SiC, by dislocation"], "definition": "The defect's energy in the perfect crystal less that at its best place found at the core, each over the same cell without it, so that a positive value means attraction. The defect is defined by the atoms added and removed, and may take any shape. The main value has the Fermi level at the middle of each method's own gap, and on each side the charge that HSE06 makes stable there, among those found. The cores' own bands keep their filling. The guest has left its site and is bonded to Si, as when it changes places with a neighbour, both at the core and in the perfect crystal. No start had the guest and that neighbour far apart, which may be lower still.", "cell": "A periodic cell of 896 atoms, 12.3 Å long along the line, has two straight dislocations of opposite sign, joined by a ribbon of single Shockley stacking fault. Each lies 19 Å from the nearest other, and the cell was strained to cancel its mean stress, except along the line. The two cores are chemically unlike. One dislocation takes the defect.", "method": "Plane-wave PAW DFT in our DFT code, at 0 K, with no vibrations or spin–orbit coupling. Every run has a cutoff of 330 eV (the middle of its fade, and below the program's default for many elements) and Gaussian smearing of 0.01 eV. r²SCAN relaxed the structures, at its own lattice. The values in HSE06 and a dielectric-dependent r²SCAN hybrid (15.1% exact exchange, which is 1/ε∞ in r²SCAN) are single points on those. Each supercell's energy follows our DFT code's search for lower electronic states, magnetic ones included. The reference is a perfect supercell of 896 atoms with the same length along the line. Forces are under 0.02 eV/Å, at the k-point (¼, ¼, ¼). Charged cells have Kumagai and Oba's correction, with r²SCAN's static permittivity (a mean of 10.0), and the two cells are aligned by the potential at the atoms farthest from the cores. A charge counts only where our own test finds its carriers bound to the defect, and not spread through the cell or along a core. A carrier that only a hybrid's own relaxation would trap is missed.", "search": "At the core the learned potential PET-MAD made 57 relaxations, from unlike sites and from random leaps. At each charge of the main search another learned potential relaxed 37 starts. DFT relaxed 43 structures: the lowest of those and some sites picked for their strain or bonding, and at other charges its own lowest and some with a bond opened, and some in which the guest had changed places with a neighbour, on selected bonds only. The perfect crystal was searched likewise, with 15 in DFT, some from such a change of places.", "known_errors": "This kind of calculation missed its small check against measurements. In Si, r²SCAN binds neutral O 44% and neutral B 90% more strongly than measured, and neutral Au 53% more weakly, though measurements average over sites. A weaker check of sites, mostly against images of nitride alloys, passed with 9 of 10: in eight cases in GaN, AlN and diamond (four from one experiment) r²SCAN puts the solute on the observed side of the core, as its size alone would, and in GaN it picks the dislocation that gathers more Al, but not the one that gathers more Mg. Binding energies in other hosts, and the charge levels, are unchecked. In 15 repeats, a cell with 1.8 times the atoms changed r²SCAN's binding by 0.025 eV (3%) on average, and by up to 0.08 eV (20%) for a charged dopant in GaAs. In 5, a longer line changed it by 0.016 eV (1%) on average. In 29 random cases, two searches from different seeds, one twice as wide and neither with exchanges of atoms, gave main values within 0.05 eV in 25. For a vacancy and an interstitial in SiC they differed by 0.6 and 0.7 eV (19 and 66%). In 6 cases the energy at some charge differed by over 0.1 eV, so the other charges and the levels are less sure. On 67 bindings in 14 semiconductors, r²SCAN in VASP differed by 0.024 eV (2%) on average, and at most by 0.18 eV (43%), for Cu in InP. That leaves out five in which VASP ended in another spin state, and those in which it gave no value. In 58 tests of r²SCAN, PBEsol and RPBE on small cells, these settings gave forces within 0.5% of those at 600 eV with the default cores.", "doubts": ["Some of these results are doubtful; see the notes after them."], "charge": {"at_the_core": 0, "in_the_perfect_crystal": 1}, "binding_energy_eV": {"r²SCAN": 2.29, "HSE06": 2.1, "dielectric-dependent r²SCAN hybrid": 2.38}, "agreement": "All find attraction. They span 0.28 eV, or 12% of their mean size.", "by_charge": {"+2": {"r²SCAN at the core": "3 Si at 1.72–1.80 Å, 1.0 μB, but not stable while the clean core is neutral, so the core itself may hold these carriers", "r²SCAN in the perfect crystal": "not calculated"}, "+1": {"r²SCAN at the core": "3 Si at 1.73–1.79 Å, 0.0 μB", "r²SCAN in the perfect crystal": "3 Si at 1.78 Å, 0.0 μB", "binding_eV": {"r²SCAN": 2.0, "HSE06": 1.93}}, "0": {"r²SCAN at the core": "3 Si at 1.73–1.78 Å, 1.0 μB", "r²SCAN in the perfect crystal": "3 Si at 1.77 Å, 1.0 μB", "binding_eV": {"r²SCAN": 2.35, "HSE06": 2.29}}, "−1": {"r²SCAN at the core": "3 Si at 1.73–1.78 Å, 0.0 μB, but not stable while the clean core is neutral, so the core itself may hold these carriers", "r²SCAN in the perfect crystal": "3 Si at 1.76–1.77 Å, 0.0 μB"}, "−2": {"r²SCAN at the core": "3 Si at 1.75–1.81 Å, 1.0 μB, but not stable while the clean core is neutral, so the core itself may hold these carriers", "r²SCAN in the perfect crystal": "not calculated"}, "−3": {"r²SCAN at the core": "2 C + 1 Si at 1.53–1.80 Å, 0.0 μB, but not stable while the clean core is neutral, so the core itself may hold these carriers", "r²SCAN in the perfect crystal": "not calculated"}}, "charge_levels": {"about": "Transitions between the charges that count, in eV above the perfect crystal's valence edge, so with no shallow, hydrogen-like ones. HSE06 has only the charges that r²SCAN makes stable, or nearly so, in or near its gap, at the core or in the crystal. The core's are given only within the window in which the clean core stays neutral, as judged by the clean array's bands and by opening a bond to trap two carriers.", "r²SCAN": {"crystal's_gap": 2.61, "in_the_perfect_crystal": {"+1/0": 1.36, "0/−1": 2.48}, "window": [0.51, 2.07], "at_the_core": {"+1/0": 1.01}, "binding_eV_with_the_Fermi_level_at_the_window's_ends": [2.0, 2.35]}, "HSE06": {"crystal's_gap": 3.14, "in_the_perfect_crystal": {"+1/0": 1.76, "0/−1": 2.84}, "window": [0.76, 2.61], "at_the_core": {"+1/0": 1.41}, "binding_eV_with_the_Fermi_level_at_the_window's_ends": [1.93, 2.31]}}, "by_place": {"about": "r²SCAN's binding at each unlike place that it relaxed, with the charge +1 there and in the perfect crystal. In the crystal the guest has changed places with a neighbour, so a place where it has kept its site is omitted, unless that is the best. Where the guest has left its site, x and y are its own, and the volume is that site's. The crystal has hexagonal and cubic sites, and the reference is the lower, so a place of the other sort includes their difference.", "columns": ["x from the core's middle (Å)", "y", "the clean site's volume (% over the crystal's)", "nearest atoms", "binding (eV)"], "rows": [[2.0, -0.1, 10.5, "3 Si at 1.73–1.79 Å", 2.0], [-2.1, -0.1, 13.2, "3 Si at 1.74–1.79 Å", 1.94], [1.2, 2.8, 10.5, "3 Si at 1.77–1.81 Å", 0.79], [1.3, 2.6, -5.6, "3 Si at 1.76–1.79 Å", 0.54], [1.8, 0.1, 10.5, "1 C + 3 Si at 1.69–1.99 Å", 0.4]]}, "structures_in_r²SCAN": {"about": "Of the main states. Atoms are given in Å from the guest, with z along the line, and at the core y normal to (0001). The crystal's nearest neighbours are 1.89 Å apart. A Löwdin charge depends on its basis, and suits only a comparison of the two places.", "clean_core": {"period_ang": 3.08, "in_6.16_ang_of_line": {"rings_of_3_4_5_or_7_atoms": {"5": 2, "7": 6}, "atoms_without_their_four_usual_neighbours": {"Si bonded to 3 C and 1 Si": 4}}, "shortest_and_longest_bonds_ang": {"Si–C": [1.84, 2.02], "Si–Si": [2.39, 2.39]}, "least_and_greatest_bond_angle_deg": [95, 134]}, "at_the_core": {"ang_from_the_core's_middle": 2.0, "side": "level with its middle", "clean_site's_Voronoi_volume_percent_over_the_crystal's": 10.5, "clean_site's_neighbours": {"C": 3, "Si": 1}, "electron's_potential_energy_at_the_clean_site_over_the_far_atoms'_eV": 0.27, "nearest_atoms": "3 Si at 1.73–1.78 Å", "ang_off_its_site": 2.27, "host_atoms_that_moved_over_0.3_bonds": 1, "Lowdin_charge_e": -0.97, "moment_added_to_the_cell_muB": 1.0, "guest's_Hirshfeld_moment_muB": 0.01, "shape": "The guest has left its site and is bonded to Si, as when it changes places with a neighbour. The clean site is the one that it has left.", "atoms": ["N 0.00 0.00 0.00", "Si -0.91 0.81 1.22", "Si 1.62 0.65 -0.10", "Si -0.53 -1.70 -0.05", "C 1.23 -2.45 -0.05", "C -0.17 0.12 2.84", "C 2.48 0.04 1.43", "C -1.23 1.11 -2.39", "C 2.41 0.04 -1.65", "C 1.77 2.54 -0.09", "C -0.78 2.66 1.42", "C -0.84 2.49 -1.74", "C -1.60 -2.28 1.50", "C -1.60 -2.25 -1.55", "Si -3.10 0.83 0.25", "Si 2.19 -1.84 1.48", "C -0.32 0.25 -3.24", "Si 2.17 -1.84 -1.61"]}, "in_the_perfect_crystal": {"nearest_atoms": "3 Si at 1.78 Å", "ang_off_its_site": 2.16, "host_atoms_that_moved_over_0.3_bonds": 1, "Lowdin_charge_e": -0.95, "moment_added_to_the_cell_muB": 0.0, "charge_correction_eV": 0.07, "shape": "The guest has left its site and is bonded to Si, as when it changes places with a neighbour.", "atoms": ["N 0.00 0.00 0.00", "Si 0.20 -1.77 0.00", "Si -0.67 0.68 1.50", "Si -0.67 0.68 -1.50", "C 2.48 0.89 0.00", "C -2.44 0.09 1.55", "C -2.44 0.09 -1.55", "C -0.65 -2.42 1.54", "C -0.65 -2.42 -1.54", "C -0.62 2.57 1.51", "C -0.62 2.57 -1.51", "C 0.26 0.10 3.03", "C 0.26 0.10 -3.03", "C 1.98 -2.39 0.00", "C 2.87 0.22 1.32", "C 2.87 0.22 -1.32", "C 2.11 2.37 0.00"]}}, "notes_on_the_results": {"doubts": ["With the guest replaced by Si again, the dislocation relaxed up to 0.33 eV below the clean cell in r²SCAN. In every method such a fall is taken off the binding of each state whose core has changed in that way, which the main one's hasn't. A state that is only about halfway there is unsure by the whole fall, and a level includes any difference between its two charges' falls."]}, "run_times": ["r²SCAN relaxation of the host alone in the dipole's cell, with a search for lower electronic states, in our DFT code (896 atoms): 529 s on 32 vCPUs (AMD EPYC).", "a search of a defect's sites and shapes, with the learned potential PET-MAD, 2 runs (896 atoms): 293 to 349 s each on 16 vCPUs (AMD EPYC, Intel Xeon).", "r²SCAN relaxation of the defect in the dipole's cell, with a search for lower electronic states, in our DFT code, 43 runs (896 atoms): 32 to 208 s each on one H100.", "relaxations with a learned potential, and not DFT, 10 runs (896 atoms): 9 to 18 s each on one shared H100.", "r²SCAN relaxation of the host after the guest has left, in the dipole's cell, with a search for lower electronic states, in our DFT code, 7 runs (896 atoms): 35 to 65 s each on one H100.", "HSE06 single point of the defect in the dipole's cell, with a search for lower electronic states, in our DFT code, 5 runs (896 atoms): 61 to 104 s each on one H100.", "HSE06 single point of the host alone in the dipole's cell, with a search for lower electronic states, in our DFT code (896 atoms): 61 s on one H200.", "r²SCAN relaxation of carriers that the clean core traps, in the dipole's cell, with a search for lower electronic states, in our DFT code, 2 runs (896 atoms): 951 to 1,239 s each on 32 vCPUs (AMD EPYC).", "HSE06 single point of carriers that the clean core traps, in the dipole's cell, with a search for lower electronic states, in our DFT code (896 atoms): 58 s on one H100.", "dielectric-dependent r²SCAN hybrid single point of the defect in the dipole's cell, with a search for lower electronic states, in our DFT code (896 atoms): 84 s on one H100.", "dielectric-dependent r²SCAN hybrid single point of the host alone in the dipole's cell, with a search for lower electronic states, in our DFT code (896 atoms): 83 s on one H100.", "r²SCAN relaxation of the host alone in the perfect supercell, with a search for lower electronic states, in our DFT code (896 atoms): 455 s on 32 vCPUs (AMD EPYC).", "r²SCAN relaxation of the defect in the perfect supercell, with a search for lower electronic states, in our DFT code, 15 runs (896 atoms): 33 to 74 s each on one H100.", "HSE06 single point of the defect in the perfect supercell, with a search for lower electronic states, in our DFT code, 3 runs (896 atoms): 64 to 81 s each on one H100.", "HSE06 single point of the host alone in the perfect supercell, with a search for lower electronic states, in our DFT code (896 atoms): 61 s on one H200.", "dielectric-dependent r²SCAN hybrid single point of the defect in the perfect supercell, with a search for lower electronic states, in our DFT code (896 atoms): 87 s on one H100.", "dielectric-dependent r²SCAN hybrid single point of the host alone in the perfect supercell, with a search for lower electronic states, in our DFT code (896 atoms): 88 s on one H100."]}